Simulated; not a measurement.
{"material": "amorphous SiO₂/largely crystalline HfO₂ with an oxide layer of 50% Dy and 50% Pa", "family": "dipole layers between amorphous silica and largely crystalline hafnia", "design": {"dopant": "Dy", "codopant": "Pa", "share": 50}, "added_cations_1e14_per_cm2": {"Dy": 3.63, "Pa": 3.63}, "method": "Learned potentials made this structure. NEP89 quenched the two films, and PET-MAD relaxed them, and then, with every mass set to 25 u, melted the middle of the stack at 5000 K, held it at 3200 K for 4.5 ps, cooled it to 1400 K in 9 ps and then to 100 K, and relaxed it. r²SCAN in our DFT code at 500 eV (PAW, Γ point, dipole correction) then relaxed it for up to 12 steps, towards 0.12 eV/Å. Atoms tagged 0 stayed where the potentials put them, and those tagged 2 moved as one body. The undoped stacks' and crystalline oxides' values were calculated beforehand in our DFT code, with the same PAW files. A threshold shift is the vacuum step of a blank, which is the same stack with a layer of HfO₂, less this stack's. The learned potential is poor for open 4f shells, so it melted Y in place of Dy, and only the DFT relaxation tells the two apart. There Dy is trivalent, with its 4f electrons held in the core, so their levels are left out of the gap.", "check_against_measurements": "This method missed its check: for six elements, differences between mean shifts were 0.32 V off, where 0.25 was allowed and predicting no change gives 0.44. That supports a large change's direction, and not its size. The other quantities are unchecked. Measured with Dy alone, in other stacks: about −0.25 V from a 1 nm cap, of which an unknown share reached the interface (Van Elshocht et al., Journal of Vacuum Science and Technology B 27, 209, 2009). No measured shift was compared for Pa.", "limits": "There is no silicon channel, gate metal or fixed charge, and the layer was put at the interface by hand. The potentials have no explicit long-range electrostatics. PET-MAD's energies favour large dipoles more than r²SCAN's do, so it probably exaggerates differences between layers. The slab's free faces can set its gap. The melt's height is fixed by an assumed volume for each oxide, which the added thickness mostly repeats.", "note": "This is one small glass. Its step scatters from glass to glass by 0.6 to 1.2 V, depending on the layer, so only the mean of many is a prediction. A state's shares are as our DFT code divides it among the atoms, and another division would give other shares.", "caution": "Some of these results are doubtful; see the notes after them.", "zero_of_the_shifts": "The blank only adds HfO₂ to HfO₂, which should shift nothing, yet its vacuum step lies 0.26 ± 0.05 V from that of the stack with no layer, for an unknown cause. So the zero of these shifts is unsure by about that much, and those from the blank were mostly more negative than the measured ones. This layer's mean shift is negative from the blank and positive from the stack with no layer, so the calculation doesn't show which way it moves a threshold.", "threshold_shift_of_all_cells_V": {"mean": -0.192, "standard_error": 0.068, "cells": 128, "mean_from_the_stack_with_no_layer": 0.073}, "r2SCAN": {"vacuum_step_hafnia_less_silica_eV": -1.258, "slab_gap_eV": 3.104, "highest_filled_state_shares": {"O": 0.82, "Si": 0.0, "Hf": 0.01, "Dy": 0.01, "Pa": 0.16}, "lowest_empty_state_shares": {"O": 0.14, "Si": 0.0, "Hf": 0.01, "Dy": 0.0, "Pa": 0.85}, "threshold_shift_V": -0.242, "largest_force_left_eV_per_angstrom": 0.1, "dopants": {"Dy": {"effective_coordination_number": 5.99, "oxygen_bond_angstrom": 2.272, "share_of_its_oxygens_on_Si": 0.19, "share_of_its_oxygens_on_Hf": 0.71}, "Pa": {"effective_coordination_number": 5.76, "oxygen_bond_angstrom": 2.196, "share_of_its_oxygens_on_Si": 0.19, "share_of_its_oxygens_on_Hf": 0.57}}, "Si_O_Si_bridges": 44, "oxygens_on_one_Si": 8, "O_O_bonds": 0}, "structure_from_the_learned_potentials": {"cell_angstrom": [10.5, 10.5, 30.0], "elements": "O Si O O O O Si O O O Si O O O Si O O Si O Si O Si O O O Si O Si Si O Si Si O O O O Si O O O O O Si O O O O O Si Si Si Si O O O O O O O O Si O O Si Si Si O O Si O Si O O Hf O Hf Hf Hf Hf O Hf O Hf Hf O O Hf O Hf O Hf O Hf O O Hf O O O Hf O Hf O O O O O O O O O O Hf O O O O O O O O O O O Hf Hf Hf O Hf O O Hf O O O O Hf O Hf O Hf O O O Dy O Pa O O O O O Pa O Dy O O Dy O Dy Pa Pa O O O O O O", "tags": "010100001001101001000101011101000010001111011110110101011011111010010011112211221221121212112222111112212221122121222111122212211112121112222121111111111111111111111111", "positions_angstrom": [[2.121, 7.28, 5.446], [6.298, 8.658, 10.206], [10.264, 1.556, 8.181], [2.497, 9.816, 18.845], [2.691, 8.242, 7.935], [8.355, 8.876, 7.0], [4.831, 10.38, 6.33], [0.05, 10.174, 6.22], [5.423, 2.114, 11.826], [6.27, 8.581, 8.568], [0.687, 0.964, 6.957], [1.426, 9.791, 12.644], [1.412, 2.513, 10.133], [10.127, 7.461, 5.817], [0.783, 8.372, 13.068], [0.096, 8.623, 8.233], [5.405, 4.219, 6.596], [4.962, 5.874, 10.366], [1.073, 3.748, 7.786], [0.381, 2.865, 8.94], [3.674, 9.359, 5.751], [9.013, 3.614, 10.876], [3.021, 3.514, 5.923], [7.739, 8.453, 10.935], [0.8, 4.905, 5.462], [8.424, 5.205, 12.996], [7.52, 4.608, 16.128], [2.402, 0.462, 13.249], [0.868, 6.426, 6.03], [7.304, 3.964, 13.099], [1.425, 3.586, 6.21], [3.498, 0.993, 8.552], [4.831, 1.484, 5.856], [4.603, 10.494, 7.922], [7.254, 9.193, 13.452], [6.742, 6.724, 6.839], [9.913, 8.779, 6.771], [4.023, 2.496, 8.154], [3.59, 0.903, 10.157], [1.411, 4.583, 11.697], [9.73, 8.345, 12.635], [8.954, 5.111, 11.456], [6.857, 8.356, 7.082], [3.408, 5.856, 10.784], [1.62, 7.046, 12.537], [9.641, 3.75, 9.416], [5.417, 7.386, 10.704], [1.055, 6.288, 7.648], [1.89, 6.093, 11.24], [7.492, 6.242, 16.11], [1.317, 7.613, 8.538], [8.108, 8.19, 12.514], [0.813, 2.128, 5.807], [8.969, 6.844, 15.742], [2.126, 0.716, 7.7], [4.312, 4.386, 16.982], [1.897, 1.974, 12.73], [6.137, 9.443, 6.086], [7.558, 2.944, 10.75], [1.264, 7.032, 10.051], [4.713, 0.716, 11.335], [10.017, 2.752, 11.848], [5.627, 4.734, 11.295], [5.452, 5.758, 7.209], [6.406, 3.412, 11.804], [3.242, 7.932, 6.418], [4.287, 6.706, 6.602], [5.714, 10.067, 10.783], [4.372, 2.923, 6.611], [5.309, 5.519, 8.816], [1.129, 2.96, 11.685], [7.74, 6.672, 12.998], [4.169, 4.599, 20.738], [7.62, 6.001, 19.343], [2.486, 3.445, 22.533], [4.236, 4.86, 23.019], [4.247, 5.739, 18.657], [9.464, 3.358, 20.443], [4.236, 10.107, 23.032], [5.991, 5.972, 22.739], [6.13, 8.686, 20.49], [9.485, 3.442, 22.537], [0.736, 4.857, 23.019], [0.401, 6.083, 15.297], [4.214, 9.628, 20.802], [2.486, 0.72, 22.736], [9.434, 8.646, 20.423], [4.235, 8.733, 24.504], [2.301, 8.582, 20.465], [7.732, 3.484, 24.492], [4.264, 0.537, 19.026], [6.294, 6.888, 15.212], [9.487, 2.191, 24.121], [2.485, 8.694, 22.549], [4.233, 3.488, 24.49], [0.737, 10.105, 23.032], [0.69, 9.964, 16.92], [7.783, 7.416, 20.739], [9.23, 9.984, 18.789], [0.744, 6.114, 18.931], [5.659, 1.983, 18.494], [7.738, 4.857, 23.022], [0.736, 6.292, 24.55], [6.079, 9.996, 18.966], [4.237, 1.048, 24.549], [5.983, 3.447, 22.535], [5.984, 8.695, 22.549], [0.709, 4.618, 20.821], [7.741, 4.592, 20.947], [0.737, 1.047, 24.551], [0.739, 3.486, 24.49], [7.784, 9.907, 20.956], [2.487, 7.438, 24.128], [2.237, 5.215, 15.033], [7.742, 6.291, 24.552], [9.486, 0.714, 22.741], [5.988, 0.72, 22.738], [3.925, 8.282, 14.76], [9.314, 4.722, 18.913], [5.767, 1.099, 14.998], [0.614, 7.392, 20.561], [9.488, 5.97, 22.734], [9.484, 8.691, 22.547], [4.236, 6.293, 24.548], [5.868, 3.223, 20.347], [7.735, 10.105, 23.034], [5.987, 2.195, 24.119], [9.422, 7.283, 18.81], [2.509, 3.282, 20.357], [4.185, 1.97, 20.594], [9.408, 2.093, 18.818], [2.487, 2.196, 24.118], [0.814, 2.112, 20.409], [2.485, 5.972, 22.734], [0.6, 2.114, 16.895], [9.678, 5.052, 14.016], [7.582, 0.922, 18.706], [7.737, 1.046, 24.554], [9.488, 7.438, 24.128], [0.737, 8.733, 24.504], [5.988, 7.44, 24.13], [5.515, 7.019, 19.629], [7.732, 8.732, 24.506], [0.992, 7.256, 17.143], [9.268, 3.364, 16.997], [3.889, 6.953, 17.009], [5.942, 9.64, 15.156], [4.275, 10.13, 16.949], [2.46, 0.279, 14.841], [2.708, 6.952, 19.402], [7.569, 2.116, 20.372], [3.903, 0.198, 12.643], [0.731, 0.825, 18.617], [0.69, 9.898, 20.815], [2.224, 3.553, 16.754], [7.518, 9.537, 16.409], [7.187, 6.813, 17.573], [5.941, 2.953, 16.234], [2.724, 1.964, 18.505], [9.43, 8.594, 17.004], [4.302, 5.952, 15.109], [2.581, 9.017, 16.282], [0.876, 8.091, 14.688], [0.4, 4.82, 16.835], [7.718, 1.847, 16.945], [4.95, 4.213, 14.502], [2.31, 4.582, 18.727], [6.109, 4.61, 18.907]]}, "structure_after_r2SCAN": {"cell_angstrom": [10.5, 10.5, 30.0], "elements": "O Si O O O O Si O O O Si O O O Si O O Si O Si O Si O O O Si O Si Si O Si Si O O O O Si O O O O O Si O O O O O Si Si Si Si O O O O O O O O Si O O Si Si Si O O Si O Si O O Hf O Hf Hf Hf Hf O Hf O Hf Hf O O Hf O Hf O Hf O Hf O O Hf O O O Hf O Hf O O O O O O O O O O Hf O O O O O O O O O O O Hf Hf Hf O Hf O O Hf O O O O Hf O Hf O Hf O O O Dy O Pa O O O O O Pa O Dy O O Dy O Dy Pa Pa O O O O O O", "tags": "010100001001101001000101011101000010001111011110110101011011111010010011112211221221121212112222111112212221122121222111122212211112121112222121111111111111111111111111", "positions_angstrom": [[2.121, 7.28, 5.446], [6.257, 8.64, 10.2], [10.264, 1.556, 8.181], [1.858, 10.308, 18.638], [2.691, 8.242, 7.935], [8.355, 8.876, 7.0], [4.831, 10.38, 6.33], [0.05, 10.174, 6.22], [5.348, 2.078, 11.779], [6.27, 8.581, 8.568], [0.687, 0.964, 6.957], [1.314, 9.885, 12.441], [1.449, 2.573, 10.105], [10.127, 7.461, 5.817], [0.707, 8.468, 12.946], [0.096, 8.623, 8.233], [5.405, 4.219, 6.596], [4.936, 5.861, 10.35], [1.073, 3.748, 7.786], [0.381, 2.865, 8.94], [3.674, 9.359, 5.751], [9.025, 3.582, 10.99], [3.021, 3.514, 5.923], [7.69, 8.44, 10.925], [0.8, 4.905, 5.462], [8.183, 5.192, 13.152], [6.887, 5.125, 15.934], [2.275, 0.534, 13.134], [0.868, 6.426, 6.03], [7.054, 3.948, 13.184], [1.425, 3.586, 6.21], [3.498, 0.993, 8.552], [4.831, 1.484, 5.856], [4.603, 10.494, 7.922], [7.147, 9.284, 13.402], [6.742, 6.724, 6.839], [9.913, 8.779, 6.771], [4.023, 2.496, 8.154], [3.519, 0.863, 10.151], [1.362, 4.667, 11.694], [9.641, 8.277, 12.589], [8.893, 5.027, 11.688], [6.857, 8.356, 7.082], [3.378, 5.854, 10.744], [1.656, 7.174, 12.496], [9.653, 3.736, 9.518], [5.376, 7.372, 10.71], [1.055, 6.288, 7.648], [1.882, 6.151, 11.231], [6.954, 6.746, 15.901], [1.317, 7.613, 8.538], [7.987, 8.216, 12.528], [0.813, 2.128, 5.807], [8.466, 7.301, 15.539], [2.126, 0.716, 7.7], [3.775, 4.928, 16.757], [2.017, 2.072, 12.607], [6.137, 9.443, 6.086], [7.58, 2.884, 10.876], [1.235, 7.065, 10.05], [4.639, 0.682, 11.318], [10.08, 2.729, 11.9], [5.609, 4.679, 11.2], [5.452, 5.758, 7.209], [6.332, 3.375, 11.8], [3.242, 7.932, 6.418], [4.287, 6.706, 6.602], [5.643, 10.038, 10.777], [4.372, 2.923, 6.611], [5.309, 5.519, 8.816], [1.161, 3.035, 11.643], [7.571, 6.693, 13.013], [3.556, 5.158, 20.613], [6.985, 6.533, 19.168], [1.828, 4.035, 22.359], [3.579, 5.45, 22.845], [3.642, 6.25, 18.547], [8.79, 3.866, 20.222], [3.578, 10.697, 22.859], [5.333, 6.562, 22.565], [5.509, 9.239, 20.328], [8.827, 4.032, 22.363], [0.078, 5.447, 22.845], [-0.07, 6.533, 15.39], [3.576, 10.192, 20.613], [1.828, 1.31, 22.563], [8.8, 9.191, 20.277], [3.577, 9.323, 24.33], [1.665, 9.149, 20.315], [7.074, 4.074, 24.318], [3.667, 1.038, 18.813], [5.755, 7.402, 15.016], [8.829, 2.781, 23.947], [1.828, 9.283, 22.375], [3.575, 4.077, 24.316], [0.079, 10.695, 22.859], [0.071, 10.42, 16.76], [7.147, 7.972, 20.558], [8.597, 10.499, 18.619], [0.167, 6.597, 18.933], [5.039, 2.506, 18.272], [7.08, 5.447, 22.848], [0.078, 6.881, 24.376], [5.494, 10.548, 18.82], [3.579, 1.638, 24.375], [5.325, 4.037, 22.361], [5.326, 9.285, 22.375], [0.022, 5.24, 20.604], [7.07, 5.15, 20.784], [0.079, 1.637, 24.377], [0.081, 4.076, 24.316], [7.15, 10.462, 20.8], [1.829, 8.028, 23.954], [1.669, 5.564, 15.014], [7.084, 6.881, 24.379], [8.828, 1.304, 22.568], [5.33, 1.31, 22.565], [3.54, 8.717, 14.718], [8.54, 5.17, 18.7], [5.246, 1.433, 14.842], [0.001, 7.978, 20.492], [8.83, 6.56, 22.561], [8.826, 9.281, 22.374], [3.578, 6.882, 24.374], [5.256, 3.776, 20.195], [7.077, 10.695, 22.861], [5.329, 2.785, 23.946], [8.867, 7.756, 18.722], [1.922, 3.756, 20.226], [3.587, 2.524, 20.426], [8.803, 2.59, 18.576], [1.829, 2.786, 23.944], [0.156, 2.724, 20.209], [1.827, 6.562, 22.56], [0.022, 2.615, 16.69], [9.241, 5.049, 14.381], [6.961, 1.477, 18.452], [7.079, 1.636, 24.38], [8.83, 8.028, 23.954], [0.079, 9.323, 24.33], [5.33, 8.03, 23.956], [4.91, 7.588, 19.408], [7.074, 9.322, 24.332], [0.4, 7.798, 17.027], [8.699, 3.917, 16.7], [3.219, 7.445, 16.895], [5.507, 9.972, 14.853], [3.684, 10.602, 16.875], [2.053, 0.487, 14.71], [2.084, 7.478, 19.311], [6.956, 2.672, 20.142], [3.829, 0.164, 12.648], [0.079, 1.329, 18.412], [0.055, 10.486, 20.616], [1.673, 4.034, 16.701], [6.919, 10.057, 16.266], [6.712, 7.363, 17.365], [5.356, 3.417, 15.954], [2.082, 2.435, 18.374], [8.794, 9.053, 16.905], [3.714, 6.428, 14.975], [2.052, 9.433, 16.298], [0.749, 8.321, 14.573], [-0.101, 5.35, 16.982], [7.131, 2.411, 16.707], [4.466, 4.775, 14.258], [1.82, 5.073, 18.644], [5.455, 5.154, 18.744]]}, "notes_on_the_results": {"known_limit": "Where our DFT code holds a lanthanide's 4f shell in the core, it uses pslibrary's PAW files with an added f projector. That projector was set by agreement with VASP, so a repeat in VASP isn't wholly independent. "}, "run_times": ["melt and quench of 2 cells with the learned potential PET-MAD, 64 runs (168 atoms): 2,068 to 5,717 s each on 4 vCPUs (AMD EPYC, Intel Xeon).", "r²SCAN relaxation in our DFT code, 128 runs (168 atoms): 324 to 1,745 s each on 16 vCPUs (AMD EPYC, Intel Xeon).", "HSE06 single point in our DFT code, 4 runs (168 atoms): 558 to 1,203 s each on 16 vCPUs (AMD EPYC, Intel Xeon)."]}